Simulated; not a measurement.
{"material": "amorphous SiO₂/largely crystalline HfO₂ with an oxide layer of 75% Ce and 25% Lu", "family": "dipole layers between amorphous silica and largely crystalline hafnia", "design": {"dopant": "Lu", "codopant": "Ce", "share": 75}, "added_cations_1e14_per_cm2": {"Ce": 5.44, "Lu": 1.81}, "method": "Learned potentials made this structure. NEP89 quenched the two films, and PET-MAD relaxed them, and then, with every mass set to 25 u, melted the middle of the stack at 5000 K, held it at 3200 K for 4.5 ps, cooled it to 1400 K in 9 ps and then to 100 K, and relaxed it. r²SCAN at 500 eV (PAW, Γ point, dipole correction) then relaxed it for up to 12 steps, towards 0.12 eV/Å. Atoms tagged 0 stayed where the potentials put them, and those tagged 2 moved as one body. The undoped stacks' and crystalline oxides' values were calculated beforehand in the DFT code, with the same PAW files. A threshold shift is the vacuum step of a blank, which is the same stack with a layer of HfO₂, less this stack's.", "check_against_measurements": "This method missed its check: for six elements, differences between mean shifts were 0.32 V off, where 0.25 was allowed and predicting no change gives 0.44. That supports a large change's direction, and not its size. The other quantities are unchecked. No measured shift was compared for Ce. No measured shift was compared for Lu.", "limits": "There is no silicon channel, gate metal or fixed charge, and the layer was put at the interface by hand. The potentials have no explicit long-range electrostatics. PET-MAD's energies favour large dipoles more than r²SCAN's do, so it probably exaggerates differences between layers. The slab's free faces can set its gap. The melt's height is fixed by an assumed volume for each oxide, which the added thickness mostly repeats.", "note": "This is one small glass. Its step scatters from glass to glass by 0.6 to 1.2 V, depending on the layer, so only the mean of many is a prediction. A state's shares are as the DFT code divides it among the atoms, and another division would give other shares.", "zero_of_the_shifts": "The blank only adds HfO₂ to HfO₂, which should shift nothing, yet its vacuum step lies 0.26 ± 0.05 V from that of the stack with no layer, for an unknown cause. So the zero of these shifts is unsure by about that much, and those from the blank were mostly more negative than the measured ones.", "threshold_shift_of_all_cells_V": {"mean": -0.427, "standard_error": 0.062, "cells": 127, "mean_from_the_stack_with_no_layer": -0.159}, "r2SCAN": {"vacuum_step_hafnia_less_silica_eV": -1.196, "slab_gap_eV": 1.188, "highest_filled_state_shares": {"O": 0.95, "Si": 0.0, "Hf": 0.05, "Ce": 0.0, "Lu": 0.0}, "lowest_empty_state_shares": {"O": 0.05, "Si": 0.0, "Hf": 0.0, "Ce": 0.95, "Lu": 0.0}, "threshold_shift_V": -0.397, "largest_force_left_eV_per_angstrom": 0.118, "dopants": {"Ce": {"effective_coordination_number": 5.51, "oxygen_bond_angstrom": 2.285, "share_of_its_oxygens_on_Si": 0.17, "share_of_its_oxygens_on_Hf": 0.75}, "Lu": {"effective_coordination_number": 5.13, "oxygen_bond_angstrom": 2.196, "share_of_its_oxygens_on_Si": 0.56, "share_of_its_oxygens_on_Hf": 0.33}}, "Si_O_Si_bridges": 44, "oxygens_on_one_Si": 8, "O_O_bonds": 0}, "structure_from_the_learned_potentials": {"cell_angstrom": [10.5, 10.5, 29.0], "elements": "O O O Si O Si O Si O O O Si Si O Si O Si O O Si O O O Si Si O O O Si Si O Si O Si O Si O Si O Si O O Si O Si O O O O Si O O O O O O O O O O Si O Si O Si O O O O O Si O O O O O Hf O Hf Hf Hf Hf O O O O Hf O O Hf O O Hf O O Hf O O Hf O O O Hf O O O O Hf O Hf Hf O O O Hf O Hf O Hf O Hf O O Hf O O O O O O O O O O Hf Hf O Hf O Hf O O Hf O O Ce O Lu O O O Ce O O O Ce O O O O Ce Ce O O O Ce Lu", "tags": "00010110010111000001011011011100011010101001101101001010110000110101000111112111221121212222221222112111212122122211121211122221211211212212211211111111111111111111111", "positions_angstrom": [[5.747, 2.725, 7.419], [1.735, 3.892, 5.45], [0.318, 4.396, 7.597], [10.408, 6.826, 10.784], [6.294, 5.914, 7.279], [7.488, 7.193, 11.207], [2.399, 4.495, 9.234], [0.259, 4.372, 5.969], [9.318, 0.576, 5.188], [6.654, 3.473, 12.231], [5.131, 6.697, 5.183], [3.657, 10.098, 9.992], [0.794, 4.376, 9.126], [2.091, 10.317, 16.688], [8.843, 1.992, 5.849], [10.344, 5.91, 5.566], [7.461, 5.685, 8.381], [9.013, 8.357, 5.828], [1.593, 8.544, 7.552], [7.26, 2.166, 11.522], [6.5, 4.325, 5.228], [6.901, 0.749, 12.252], [0.363, 3.028, 9.866], [5.953, 2.95, 5.83], [1.445, 8.435, 9.15], [4.282, 2.978, 13.946], [3.918, 0.04, 8.415], [10.482, 8.065, 9.723], [7.6, 9.804, 12.5], [4.052, 7.443, 9.135], [9.634, 3.344, 5.359], [9.035, 6.769, 6.03], [1.346, 0.962, 8.221], [3.784, 4.602, 10.046], [1.127, 6.907, 11.804], [6.416, 5.857, 5.65], [6.904, 8.968, 13.748], [2.049, 9.017, 6.07], [10.454, 5.489, 9.907], [10.226, 0.905, 8.252], [9.006, 6.785, 11.622], [4.352, 7.884, 7.522], [3.193, 3.701, 6.178], [2.463, 7.188, 9.348], [6.79, 7.39, 14.054], [0.735, 9.336, 5.212], [4.534, 8.696, 10.049], [6.554, 6.655, 12.517], [9.304, 1.963, 7.418], [6.27, 3.051, 8.907], [8.743, 6.346, 7.603], [9.842, 10.011, 7.525], [2.074, 9.637, 10.032], [4.4, 3.028, 5.265], [7.358, 8.801, 11.213], [3.531, 5.275, 6.659], [7.196, 6.518, 9.768], [3.518, 4.178, 11.59], [7.236, 1.981, 5.514], [2.794, 10.474, 6.177], [9.833, 9.723, 5.925], [7.792, 6.409, 5.075], [10.253, 1.939, 10.884], [4.557, 6.032, 9.779], [3.943, 6.858, 6.285], [9.797, 0.795, 9.817], [7.516, 4.09, 8.698], [3.909, 0.684, 11.119], [2.828, 7.73, 5.472], [3.059, 2.506, 7.3], [2.815, 0.906, 7.53], [4.916, 3.57, 9.576], [1.867, 9.611, 13.543], [3.274, 7.86, 17.821], [5.225, 6.234, 17.632], [0.218, 5.352, 14.355], [0.48, 5.583, 23.495], [8.788, 4.638, 16.257], [3.154, 10.244, 15.105], [1.87, 9.4, 18.393], [2.231, 8.247, 22.39], [7.479, 5.584, 23.495], [2.252, 1.517, 14.38], [2.281, 2.572, 20.185], [7.481, 6.836, 21.911], [9.155, 10.031, 12.796], [9.229, 8.247, 22.393], [2.133, 7.962, 20.229], [7.478, 4.112, 22.107], [5.726, 2.996, 22.397], [0.479, 9.362, 22.107], [9.228, 4.436, 23.922], [7.481, 0.331, 23.501], [7.477, 1.585, 21.919], [7.795, 2.33, 15.066], [0.48, 0.33, 23.501], [5.734, 9.684, 23.922], [2.229, 4.434, 23.924], [0.435, 2.048, 19.543], [1.696, 5.987, 16.366], [7.482, 9.365, 22.104], [5.669, 2.7, 20.146], [7.544, 6.824, 19.633], [0.871, 1.648, 12.0], [5.724, 1.628, 23.873], [9.786, 0.423, 15.942], [2.228, 6.876, 23.862], [0.178, 6.93, 19.835], [5.729, 6.879, 23.864], [3.978, 5.583, 23.493], [4.693, 4.287, 18.401], [3.976, 4.11, 22.104], [9.227, 9.682, 23.925], [9.231, 1.626, 23.873], [6.876, 5.677, 16.444], [6.497, 3.861, 17.431], [3.704, 6.602, 16.237], [2.227, 1.624, 23.875], [3.935, 1.495, 19.763], [5.727, 4.438, 23.919], [9.285, 2.199, 16.568], [0.453, 7.854, 18.094], [0.065, 8.143, 15.044], [2.227, 2.993, 22.4], [0.479, 6.835, 21.909], [3.98, 6.836, 21.909], [2.232, 9.681, 23.92], [9.343, 5.594, 19.408], [9.232, 6.877, 23.867], [9.261, 2.921, 20.302], [3.445, 5.364, 19.493], [0.479, 1.583, 21.918], [3.818, 4.425, 16.508], [3.177, 5.64, 14.199], [9.227, 2.995, 22.398], [3.965, 7.228, 19.615], [3.976, 1.584, 21.917], [5.732, 8.247, 22.39], [9.157, 8.065, 20.288], [3.982, 0.331, 23.5], [3.984, 9.363, 22.106], [6.558, 5.095, 19.6], [7.494, 3.262, 19.414], [0.479, 4.11, 22.107], [3.502, 10.184, 19.33], [1.628, 7.353, 13.789], [5.813, 7.886, 20.156], [5.012, 4.752, 13.129], [0.569, 0.175, 19.206], [10.358, 2.817, 14.77], [7.875, 7.01, 17.612], [8.66, 4.124, 14.07], [4.22, 2.334, 18.001], [8.904, 2.442, 11.684], [4.959, 0.504, 15.4], [5.609, 2.438, 15.649], [6.872, 1.962, 9.938], [0.381, 2.782, 17.694], [5.621, 6.921, 15.092], [3.3, 8.208, 15.087], [1.838, 4.015, 15.277], [10.004, 6.691, 16.359], [6.44, 4.484, 14.766], [8.057, 6.648, 14.762], [8.068, 1.911, 18.109], [0.149, 0.413, 14.073], [2.997, 2.076, 12.363]]}, "structure_after_r2SCAN": {"cell_angstrom": [10.5, 10.5, 29.0], "elements": "O O O Si O Si O Si O O O Si Si O Si O Si O O Si O O O Si Si O O O Si Si O Si O Si O Si O Si O Si O O Si O Si O O O O Si O O O O O O O O O O Si O Si O Si O O O O O Si O O O O O Hf O Hf Hf Hf Hf O O O O Hf O O Hf O O Hf O O Hf O O Hf O O O Hf O O O O Hf O Hf Hf O O O Hf O Hf O Hf O Hf O O Hf O O O O O O O O O O Hf Hf O Hf O Hf O O Hf O O Ce O Lu O O O Ce O O O Ce O O O O Ce Ce O O O Ce Lu", "tags": "00010110010111000001011011011100011010101001101101001010110000110101000111112111221121212222221222112111212122122211121211122221211211212212211211111111111111111111111", "positions_angstrom": [[5.747, 2.725, 7.419], [1.735, 3.892, 5.45], [0.318, 4.396, 7.597], [10.448, 6.809, 10.745], [6.294, 5.914, 7.279], [7.555, 7.204, 11.164], [2.421, 4.488, 9.218], [0.259, 4.372, 5.969], [9.318, 0.576, 5.188], [6.702, 3.431, 12.133], [5.131, 6.697, 5.183], [3.695, 10.079, 9.982], [0.814, 4.357, 9.116], [2.342, 10.176, 16.487], [8.843, 1.992, 5.849], [10.344, 5.91, 5.566], [7.461, 5.685, 8.381], [9.013, 8.357, 5.828], [1.593, 8.544, 7.552], [7.347, 2.132, 11.462], [6.5, 4.325, 5.228], [7.013, 0.725, 12.218], [0.417, 2.999, 9.856], [5.953, 2.95, 5.83], [1.473, 8.439, 9.146], [4.374, 2.984, 13.927], [3.918, 0.04, 8.415], [10.509, 8.061, 9.708], [7.754, 9.796, 12.428], [4.073, 7.428, 9.122], [9.634, 3.344, 5.359], [9.035, 6.769, 6.03], [1.346, 0.962, 8.221], [3.809, 4.585, 10.025], [1.199, 6.858, 11.724], [6.416, 5.857, 5.65], [7.115, 8.956, 13.704], [2.049, 9.017, 6.07], [10.454, 5.459, 9.891], [10.226, 0.905, 8.252], [9.059, 6.774, 11.594], [4.352, 7.884, 7.522], [3.193, 3.701, 6.178], [2.486, 7.189, 9.341], [6.995, 7.375, 13.989], [0.735, 9.336, 5.212], [4.557, 8.671, 10.051], [6.639, 6.666, 12.477], [9.304, 1.963, 7.418], [6.289, 3.032, 8.902], [8.743, 6.346, 7.603], [9.842, 10.011, 7.525], [2.106, 9.638, 10.03], [4.4, 3.028, 5.265], [7.444, 8.808, 11.147], [3.531, 5.275, 6.659], [7.204, 6.518, 9.757], [3.558, 4.189, 11.579], [7.236, 1.981, 5.514], [2.794, 10.474, 6.177], [9.833, 9.723, 5.925], [7.792, 6.409, 5.075], [10.326, 1.901, 10.874], [4.582, 6.012, 9.753], [3.943, 6.858, 6.285], [9.818, 0.772, 9.82], [7.516, 4.09, 8.698], [4.0, 0.65, 11.113], [2.828, 7.73, 5.472], [3.059, 2.506, 7.3], [2.815, 0.906, 7.53], [4.928, 3.525, 9.584], [2.165, 9.51, 13.356], [3.564, 7.799, 17.646], [5.496, 6.173, 17.552], [0.473, 5.304, 14.222], [0.893, 5.484, 23.273], [9.071, 4.632, 16.117], [3.436, 10.146, 14.928], [2.165, 9.308, 18.236], [2.644, 8.148, 22.168], [7.892, 5.485, 23.273], [2.44, 1.383, 14.285], [2.713, 2.488, 19.946], [7.894, 6.737, 21.689], [9.316, 10.035, 12.657], [9.642, 8.148, 22.171], [2.488, 7.88, 20.016], [7.891, 4.013, 21.885], [6.139, 2.897, 22.175], [0.892, 9.263, 21.885], [9.641, 4.337, 23.7], [7.894, 0.232, 23.279], [7.89, 1.486, 21.697], [8.073, 2.338, 14.959], [0.892, 0.231, 23.279], [6.147, 9.585, 23.7], [2.642, 4.335, 23.703], [0.846, 1.986, 19.349], [1.927, 5.903, 16.254], [7.895, 9.266, 21.882], [6.05, 2.688, 19.928], [7.9, 6.802, 19.486], [0.965, 1.597, 11.962], [6.137, 1.529, 23.652], [9.981, 0.351, 15.848], [2.64, 6.777, 23.641], [0.567, 6.72, 19.636], [6.142, 6.78, 23.643], [4.391, 5.484, 23.271], [5.021, 4.212, 18.34], [4.389, 4.011, 21.883], [9.64, 9.583, 23.703], [9.644, 1.527, 23.652], [7.141, 5.639, 16.337], [6.797, 3.852, 17.298], [3.962, 6.523, 16.132], [2.64, 1.525, 23.654], [4.351, 1.381, 19.561], [6.14, 4.339, 23.697], [9.584, 2.148, 16.435], [0.763, 7.737, 17.93], [0.334, 8.166, 14.848], [2.64, 2.894, 22.178], [0.892, 6.736, 21.688], [4.392, 6.737, 21.688], [2.645, 9.582, 23.698], [9.634, 5.44, 19.234], [9.645, 6.778, 23.645], [9.688, 2.84, 20.097], [3.695, 5.306, 19.32], [0.892, 1.484, 21.696], [4.074, 4.361, 16.442], [3.426, 5.602, 14.136], [9.64, 2.896, 22.177], [4.335, 7.145, 19.413], [4.389, 1.485, 21.696], [6.145, 8.148, 22.169], [9.593, 7.923, 20.072], [4.394, 0.232, 23.278], [4.397, 9.264, 21.885], [6.853, 5.1, 19.468], [7.914, 3.329, 19.278], [0.892, 4.011, 21.886], [3.835, 10.108, 19.096], [1.931, 7.267, 13.634], [6.191, 7.851, 19.957], [5.18, 4.715, 13.054], [0.878, 0.125, 18.988], [10.639, 2.771, 14.664], [8.204, 6.973, 17.447], [8.95, 4.086, 13.96], [4.63, 2.238, 17.795], [8.982, 2.443, 11.662], [5.209, 0.491, 15.233], [5.83, 2.423, 15.564], [6.931, 1.921, 9.889], [0.77, 2.74, 17.472], [5.873, 6.915, 15.069], [3.576, 8.128, 14.934], [2.078, 3.928, 15.265], [10.232, 6.727, 16.194], [6.659, 4.466, 14.659], [8.294, 6.628, 14.62], [8.381, 1.949, 17.972], [0.391, 0.201, 13.992], [3.093, 2.065, 12.317]]}, "run_times": ["melt and quench of 2 cells with the learned potential PET-MAD, 64 runs (167 atoms): 2,022 to 11,481 s each on 4 vCPUs (AMD EPYC, Intel Xeon).", "r²SCAN relaxation, 128 runs (167 atoms): 419 to 11,751 s each on 16 vCPUs (AMD EPYC, Intel Xeon).", "HSE06 single point, 4 runs (167 atoms): 603 to 1,278 s each on 16 vCPUs (AMD EPYC, Intel Xeon)."]}